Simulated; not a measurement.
{"formula": "Lu2CoAl3", "space_group": "P6_3/mmc", "property": "surface energy and work function", "of": {"face": "(1 0 -1 1)", "terminations": ["2 Al, with Co at 0.35 Å beneath it as cut", "Lu, with Lu at 0.68 Å and Al at 0.81 Å beneath it as cut"]}, "method": {"name": "r²SCAN on a slab", "program": "dft", "known_error": "In our r²SCAN tests on four faces of Fe and Ni, work functions were 0.25 to 1.0 eV too low, and Fe's mean surface energy matched measurement; other magnets' are untested."}, "notes": ["The slab was started in the crystal's magnetic order, and no other was tried at the face.", "The surface stress is rough: in our test on one face of a metal, it went from 0.8 to 1.9 N/m with the mesh and the thickness.", "The moments are sizes, for each element's outermost atoms, however deep those lie. Each is within a sphere whose radius is about 0.4 of its atom's shortest bond, so a change in that bond at the face changes the value by that alone.", "The cut breaks 26.9 Lu–Al (3.05 to 3.15 Å), 9.6 Lu–Co (3.14 to 3.15 Å), 7.7 Al–Al (2.63 to 2.73 Å), 5.8 Co–Al (2.61 to 2.62 Å) and 5.8 Lu–Lu (3.25 to 3.26 Å) bonds per nm², for the two new faces together.", "The slab's two sides differ, so its energy and stress are their means, and any pair of numbers is in the order of the terminations.", "The slab is bare and stoichiometric. A learned potential (PET-OMat) chose its cut and starting positions, from which r²SCAN relaxed it, with its middle held. A reconstruction may have been missed, and no other thickness was tried.", "The remaining notes are on the crystal's structure and ground state.", "r²SCAN can give a metal moments that are too large, or that the real one lacks, and can choose the wrong order."], "caution": "The crystal's structure or ground state is in some doubt; see the notes after the results.", "values": {"mean_surface_energy_J_per_m2": 1.69, "work_function_eV": [4.38, 3.13], "mean_tensile_surface_stress_averaged_over_directions_N_per_m": 1.5, "outer_atoms_move_out_from_slab_middle_A": [{"Al": -0.01}, {"Lu": -0.15}], "moment_within_spheres_of_topmost_atoms_μB": [{"Co": 0.76}, {"Co": 1.29}], "their_moment_within_spheres_in_the_crystal_μB": [{"Co": 1.11}, {"Co": 1.11}]}, "structure": {"cell": {"a": 5.376, "c": 8.494}, "sites": [["Lu", "4f", "1/3", "2/3", 0.0576], ["Co", "2a", 0, 0, 0], ["Al", "6h", 0.8361, 0.6722, 0.25]], "relaxed_in": "r²SCAN", "starting_structure": "a calculated one from the Materials Project", "slab": {"atoms": 72, "thickness_A": 12.2, "surface_cell": {"a": 10.05, "b": 10.76, "gamma": 74.6}}}, "ground_state": {"method": "r²SCAN", "program": "dft", "energy_above_hull_meV_per_atom": 0, "magnetic_order": "antiferromagnetic"}, "notes_on_the_results": {"notes": ["Another cut of this face gives 1.67 J/m², as the mean of its two sides.", "Another cut of this face gives 1.66 J/m², as the mean of its two sides.", "Another cut of this face gives 1.68 J/m².", "The remaining notes are on the crystal's structure and ground state.", "Learned potentials relaxed some other structures of this formula and put them higher, and DFT didn't calculate them, so one may still be lower.", "A non-collinear magnetic order, of which none was calculated, is likely to be lower.", "In its magnetic order, a distortion strains the crystal by up to 0.2%, which is averaged out in the structure that is given."]}, "run_times": {"this_property": ["The learned potential PET-OMat, first guess at the structure, which DFT may not use (24 atoms): 9 s on 4 vCPUs (AMD EPYC).", "The learned potential PET-OMat, screening and relaxations of candidate slabs, 3 runs (at most 96 atoms): from 78 s (1 face) to 2.9 min (8 faces) on 16 vCPUs, summing to 5.8 min.", "r²SCAN relaxation in a fixed cell, 7 runs (spin-polarised, cell with vacuum): from 2.8 min (48 atoms, 35 k-points, 5 steps) to 15 min (72 atoms, 16 k-points, 6 steps) on 16 vCPUs (AMD EPYC), summing to 66 min.", "r²SCAN relaxation in a fixed cell (96 atoms, 16 k-points, spin-polarised, cell with vacuum, 5 steps): 11 min on 32 vCPUs (AMD EPYC).", "r²SCAN single point, 11 runs (spin-polarised): from 54 s (24 atoms, 539 k-points) to 19 min (72 atoms, 36 k-points, cell with vacuum) on 16 vCPUs (AMD EPYC), summing to 85 min.", "r²SCAN single point (96 atoms, 36 k-points, spin-polarised, cell with vacuum): 13 min on 32 vCPUs (AMD EPYC).", "Together these used 55 vCPU-hours.", "These runs were for 8 cuts of its faces together."]}}